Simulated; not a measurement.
{"series": "Ions by the loss of Br from MoBrX, in the gas", "what_changes": "the ligand X", "about": "These values are gathered from the members' own records, and the series may have further members that aren't given here. A pair of members is compared in the methods that have both. The methods disagree on it if two put it in opposite orders, each by more than any stated margin, and it's otherwise too close to tell if one is within that margin. Signs are counted likewise. A percentage is null where the mean size is within the margin. Agreement between methods doesn't show that they're right.", "quantities": [{"quantity": "the threshold at 0 K of dissociative attachment, with the electron on what is lost, in eV", "methods_and_checks": ["A threshold is the least energy that an electron has to bring for the parts at rest, with no barrier or resonance calculated, and a negative one means that the step gives out energy. Single points in PySCF, in a triple-zeta basis with diffuse functions (quadruple zeta for CCSD(T)), on ωB97X-D3(BJ) structures, with a shared spin–orbit shift and, unless the value is vertical, zero-point energy. A member may never have been made. Each ion has the lowest form that any start reached. Other isomers weren't searched for, and may lie lower. Thresholds of attachment aren't checked against measurements."], "members": [{"member": "e⁻ + MoCpBr → MoCp + Br⁻ (X = Cp)", "ωB97M-V": 1.38, "PBE0-D3(BJ)": 1.42, "r²SCAN-D4": 1.35, "B2GP-PLYP-D3(BJ)": 1.68, "CCSD(T)": 1.53}, {"member": "e⁻ + MoClBr → MoCl + Br⁻ (X = Cl)", "ωB97M-V": 0.03, "PBE0-D3(BJ)": 0.06, "r²SCAN-D4": 0.06, "B2GP-PLYP-D3(BJ)": 0.16, "CCSD(T)": 0.05}, {"member": "e⁻ + MoBr2 → MoBr + Br⁻ (X = Br)", "ωB97M-V": -0.01, "PBE0-D3(BJ)": 0.02, "r²SCAN-D4": 0.04, "B2GP-PLYP-D3(BJ)": 0.12, "CCSD(T)": 0.02}], "agreement": {"margin": 0.05, "all methods": {"on_each_member's_sign": {"agree": 1, "disagree": 0, "too_close_to_tell": 2}, "on_each_pair's_order": {"agree": 2, "disagree": 0, "too_close_to_tell": 1}}, "PBE0-D3(BJ) against ωB97M-V": {"on_each_member's_sign": {"agree": 1, "disagree": 0, "too_close_to_tell": 2}, "on_each_pair's_order": {"agree": 2, "disagree": 0, "too_close_to_tell": 1}, "mean_difference": 0.0333, "mean_absolute_difference_as_percent_of_the_mean_size": 7.0, "mean_absolute_difference_in_changes_between_members_as_percent_of_their_mean_size": 0.7}, "r²SCAN-D4 against ωB97M-V": {"on_each_member's_sign": {"agree": 1, "disagree": 0, "too_close_to_tell": 2}, "on_each_pair's_order": {"agree": 2, "disagree": 0, "too_close_to_tell": 1}, "mean_difference": 0.0167, "mean_absolute_difference_as_percent_of_the_mean_size": 7.7, "mean_absolute_difference_in_changes_between_members_as_percent_of_their_mean_size": 5.8}, "B2GP-PLYP-D3(BJ) against ωB97M-V": {"on_each_member's_sign": {"agree": 1, "disagree": 0, "too_close_to_tell": 2}, "on_each_pair's_order": {"agree": 2, "disagree": 0, "too_close_to_tell": 1}, "mean_difference": 0.187, "mean_absolute_difference_as_percent_of_the_mean_size": 39.4, "mean_absolute_difference_in_changes_between_members_as_percent_of_their_mean_size": 12.2}, "CCSD(T) against ωB97M-V": {"on_each_member's_sign": {"agree": 1, "disagree": 0, "too_close_to_tell": 2}, "on_each_pair's_order": {"agree": 2, "disagree": 0, "too_close_to_tell": 1}, "mean_difference": 0.0667, "mean_absolute_difference_as_percent_of_the_mean_size": 14.1, "mean_absolute_difference_in_changes_between_members_as_percent_of_their_mean_size": 9.4}}}, {"quantity": "the threshold at 0 K of dissociative ionisation, in eV", "methods_and_checks": ["A threshold is the least energy that an electron has to bring for the parts at rest, with no barrier or resonance calculated, and a negative one means that the step gives out energy. Single points in PySCF, in a triple-zeta basis with diffuse functions (quadruple zeta for CCSD(T)), on ωB97X-D3(BJ) structures, with a shared spin–orbit shift and, unless the value is vertical, zero-point energy. A member may never have been made. Each ion has the lowest form that any start reached. Other isomers weren't searched for, and may lie lower. The check that follows covers only the members that are marked as within it. On 16 measured thresholds of dissociative ionisation (of halomethanes, three hydrides and three carbonyls), ωB97M-V is off by a mean of 0.25 eV (2.1%), which passes the limit of 3% that was set beforehand, as do its trends."], "members": [{"member": "e⁻ + MoCpBr → MoCp⁺ + Br + 2 e⁻ (X = Cp)", "ωB97M-V": 10.36, "PBE0-D3(BJ)": 10.47, "r²SCAN-D4": 10.6, "B2GP-PLYP-D3(BJ)": 10.54, "CCSD(T)": 10.56}, {"member": "e⁻ + MoClBr → MoCl⁺ + Br + 2 e⁻ (X = Cl)", "ωB97M-V": 11.25, "PBE0-D3(BJ)": 11.46, "r²SCAN-D4": 11.7, "B2GP-PLYP-D3(BJ)": 11.43, "CCSD(T)": 11.46}, {"member": "e⁻ + MoBr2 → MoBr⁺ + Br + 2 e⁻ (X = Br)", "ωB97M-V": 11.17, "PBE0-D3(BJ)": 11.37, "r²SCAN-D4": 11.6, "B2GP-PLYP-D3(BJ)": 11.34, "CCSD(T)": 11.38}], "agreement": {"margin": 0.05, "all methods": {"on_each_member's_sign": {"agree": 3, "disagree": 0}, "on_each_pair's_order": {"agree": 3, "disagree": 0}}, "PBE0-D3(BJ) against ωB97M-V": {"on_each_member's_sign": {"agree": 3, "disagree": 0}, "on_each_pair's_order": {"agree": 3, "disagree": 0}, "mean_difference": 0.173, "mean_absolute_difference_as_percent_of_the_mean_size": 1.6, "mean_absolute_difference_in_changes_between_members_as_percent_of_their_mean_size": 11.2}, "r²SCAN-D4 against ωB97M-V": {"on_each_member's_sign": {"agree": 3, "disagree": 0}, "on_each_pair's_order": {"agree": 3, "disagree": 0}, "mean_difference": 0.373, "mean_absolute_difference_as_percent_of_the_mean_size": 3.4, "mean_absolute_difference_in_changes_between_members_as_percent_of_their_mean_size": 23.6}, "B2GP-PLYP-D3(BJ) against ωB97M-V": {"on_each_member's_sign": {"agree": 3, "disagree": 0}, "on_each_pair's_order": {"agree": 3, "disagree": 0}, "mean_difference": 0.177, "mean_absolute_difference_as_percent_of_the_mean_size": 1.6, "mean_absolute_difference_in_changes_between_members_as_percent_of_their_mean_size": 1.1}, "CCSD(T) against ωB97M-V": {"on_each_member's_sign": {"agree": 3, "disagree": 0}, "on_each_pair's_order": {"agree": 3, "disagree": 0}, "mean_difference": 0.207, "mean_absolute_difference_as_percent_of_the_mean_size": 1.9, "mean_absolute_difference_in_changes_between_members_as_percent_of_their_mean_size": 1.1}}}, {"quantity": "the threshold at 0 K of dissociative attachment, with the electron on what remains, in eV", "methods_and_checks": ["A threshold is the least energy that an electron has to bring for the parts at rest, with no barrier or resonance calculated, and a negative one means that the step gives out energy. Single points in PySCF, in a triple-zeta basis with diffuse functions (quadruple zeta for CCSD(T)), on ωB97X-D3(BJ) structures, with a shared spin–orbit shift and, unless the value is vertical, zero-point energy. A member may never have been made. Each ion has the lowest form that any start reached. Other isomers weren't searched for, and may lie lower. Thresholds of attachment aren't checked against measurements."], "members": [{"member": "e⁻ + MoCpBr → MoCp⁻ + Br (X = Cp)", "ωB97M-V": 3.67, "PBE0-D3(BJ)": 3.71, "r²SCAN-D4": 3.61, "B2GP-PLYP-D3(BJ)": 3.97, "CCSD(T)": 3.67}, {"member": "e⁻ + MoClBr → MoCl⁻ + Br (X = Cl)", "note": "The quintet of MoCl⁻ lies too close to its septet to be sure of its spin.", "ωB97M-V": 2.14, "PBE0-D3(BJ)": 2.18, "r²SCAN-D4": 2.21, "B2GP-PLYP-D3(BJ)": 2.32, "CCSD(T)": 2.09}, {"member": "e⁻ + MoBr2 → MoBr⁻ + Br (X = Br)", "ωB97M-V": 1.98, "PBE0-D3(BJ)": 2.02, "r²SCAN-D4": 2.06, "B2GP-PLYP-D3(BJ)": 2.16, "CCSD(T)": 1.92}], "agreement": {"margin": 0.05, "all methods": {"on_each_member's_sign": {"agree": 3, "disagree": 0}, "on_each_pair's_order": {"agree": 3, "disagree": 0}}, "PBE0-D3(BJ) against ωB97M-V": {"on_each_member's_sign": {"agree": 3, "disagree": 0}, "on_each_pair's_order": {"agree": 3, "disagree": 0}, "mean_difference": 0.04, "mean_absolute_difference_as_percent_of_the_mean_size": 1.5, "mean_absolute_difference_in_changes_between_members_as_percent_of_their_mean_size": 0.0}, "r²SCAN-D4 against ωB97M-V": {"on_each_member's_sign": {"agree": 3, "disagree": 0}, "on_each_pair's_order": {"agree": 3, "disagree": 0}, "mean_difference": 0.03, "mean_absolute_difference_as_percent_of_the_mean_size": 2.7, "mean_absolute_difference_in_changes_between_members_as_percent_of_their_mean_size": 8.3}, "B2GP-PLYP-D3(BJ) against ωB97M-V": {"on_each_member's_sign": {"agree": 3, "disagree": 0}, "on_each_pair's_order": {"agree": 3, "disagree": 0}, "mean_difference": 0.22, "mean_absolute_difference_as_percent_of_the_mean_size": 8.5, "mean_absolute_difference_in_changes_between_members_as_percent_of_their_mean_size": 7.1}, "CCSD(T) against ωB97M-V": {"on_each_member's_sign": {"agree": 3, "disagree": 0}, "on_each_pair's_order": {"agree": 3, "disagree": 0}, "mean_difference": -0.0367, "mean_absolute_difference_as_percent_of_the_mean_size": 1.4, "mean_absolute_difference_in_changes_between_members_as_percent_of_their_mean_size": 3.6}}}]}